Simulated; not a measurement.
{"formula": "ScFe6P4", "space_group": "P-6m2", "property": "orbital make-up of the electronic states", "method": {"name": "r²SCAN, with Löwdin's projections of the states", "program": "our DFT code", "known_error": "In our tests on 61 crystals, our DFT code and VASP agreed within 0.05 eV on a centre and 1 point on a share nine times in ten, but another choice of orbitals often changes a share by 10 to 60% of itself, and typically moves a centre by 0.1 eV, or by 0.3 for an early metal's d and 0.7 for a metal's p."}, "notes": ["Our DFT code projects the states on free atoms' orbitals, made orthogonal by Löwdin's method, and our own script averages over energy, so counts and shares are approximate.", "A shell's centre is the mean energy of the middle 80% of its filled states, over all its element's atoms, and its marks are the means around their 10% and 90% points. Its count includes its share of the bonds, so a formally empty shell has one too.", "Energies are from the Fermi level, and states are counted down to −12 eV, or −17 for Sc 3d and P 3p. A shell may have gaps between its marks, so its centre is a mean and needn't be a level. Weight in a distant band can pull a mark far out, and the centre too.", "Densities of states are of both spins, and are converged to about 5%, except beside narrow peaks and in dips. Those at the Fermi level are averaged over about 0.1 eV, so beside a steep edge they take in its tail.", "The rest of the states lies in shells that aren't named, such as most elements' outer s, or in no orbital, as between the atoms. Most metals' empty p shells aren't projected on, so their neighbours' counts and shares take in part of that weight.", "The d shell of Sc is wide enough to take in part of the neighbours' states, so its weight in the filled states and at the Fermi level can be too high.", "The remaining notes are on the crystal's structure and ground state.", "r²SCAN puts the magnetic metals Cr, Fe and Co too low in energy beside many of their compounds, so one that has been made can seem unstable, most of all where that element is among its competing phases.", "r²SCAN can give a metal moments that are too large, or that the real one lacks, and can choose the wrong order."], "caution": "The crystal's structure or ground state is in some doubt; see the notes after the results.", "structure": {"cell": {"a": 6.566, "c": 3.525}, "sites": [["Sc", "1a", 0, 0, 0], ["Fe", "3j", 0.5419, 0.4581, 0], ["Fe", "3k", 0.2032, 0.7968, 0.5], ["P", "1c", "1/3", "2/3", 0], ["P", "3k", 0.82, 0.18, 0.5]], "relaxed_in": "r²SCAN", "starting_structure": "a calculated one, made by putting other elements into a structure from the Materials Project or the Crystallography Open Database and relaxing it with the learned potential PET-OMat"}, "values": {"filled_shells": {"Sc 3d": {"electrons_per_atom": 2.0, "centre_eV": -2.98, "lower_mark_eV": -8.5, "upper_mark_eV": -0.6}, "Fe 3d": {"electrons_per_atom": 6.9, "centre_eV": -2.46, "lower_mark_eV": -5.2, "upper_mark_eV": -0.6}, "P 3p": {"electrons_per_atom": 3.8, "centre_eV": -5.18, "lower_mark_eV": -7.3, "upper_mark_eV": -2.3}}, "states_at_the_fermi_level_per_eV_per_atom": 0.52, "mean_states_per_eV_per_atom_in_ranges_from_the_fermi_level": {"−1.5 to 0 eV": 0.85, "−0.3 to 0 eV": 0.48, "0 to 0.3 eV": 0.47, "0 to 1.5 eV": 0.62}, "shares_at_the_fermi_level_percent": {"Fe 3d": 80, "P 3p": 9, "Sc 3d": 5, "the rest": 6}, "states_at_the_fermi_level_per_eV_per_atom_of_its_element": {"Sc 3d": 0.28, "Fe 3d": 0.75, "P 3p": 0.12}}, "ground_state": {"method": "r²SCAN", "program": "our DFT code", "energy_above_hull_meV_per_atom": 27, "magnetic_order": "antiferromagnetic"}, "notes_on_the_results": {"notes": ["Within 1.5 eV of the Fermi level the density of states, per eV and atom and averaged over about 0.1 eV, is highest (1.19) at −0.85 eV. Within 1.5 eV of the Fermi level it is lowest (0.43) at +0.20 eV.", "The remaining notes are on the crystal's structure and ground state.", "In its magnetic order, a distortion strains the crystal by up to 0.3% and shifts atoms by up to 0.02 Å, which is averaged out in the structure that is given."]}, "run_times": {"this_property": ["Our DFT code, r²SCAN single point with density of states (22 atoms, 6×6×6 k-mesh, 1,584-point k-mesh for the density of states, spin-polarised): 6.1 min on 16 vCPUs (AMD EPYC)."]}}